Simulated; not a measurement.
{"formula": "CeOs4P12", "space_group": "Im-3", "property": "relaxed structure and ground state", "method": {"name": "r²SCAN", "program": "VASP 6.6.1", "in_general": "The crystal is relaxed with density functional theory in VASP, a plane-wave PAW code, using r²SCAN, a meta-GGA functional, with spin. DFT starts from a learned potential's guess (PET-MAD or PET-OMat) where that lies near the starting structure, and from the starting structure too where the guess goes far. A few collinear magnetic orders are tried wherever a moment survives, and the relaxation keeps the starting symmetry unless such an order lowers it. All this is at 0 K, for perfectly ordered crystals, without zero-point energy, spin–orbit coupling, a Hubbard U or long-range dispersion forces. VASP gives the energies, forces and stresses, and our own optimiser moves the atoms and the cell, with the stress corrected for the finite cutoff."}, "notes": ["r²SCAN leaves the 4f electron of trivalent Ce at the Fermi level, which can make an insulator a metal. A partly filled 4f shell has several states in r²SCAN, and a calculation can end in one that is up to 0.1 eV per atom above the lowest."], "structure": {"cell": {"a": 8.087}, "sites": [["Ce", "2a", 0, 0, 0], ["Os", "8c", 0.25, 0.25, 0.25], ["P", "24g", 0, 0.1431, 0.3554]], "relaxed_in": "r²SCAN", "starting_structure": "a calculated one from the Materials Project", "before_relaxation": {"space_group": "Im-3", "cell": {"a": 8.084}, "sites": [["Ce", "2a", 0, 0, 0], ["Os", "8c", 0.25, 0.25, 0.25], ["P", "24g", 0, 0.143, 0.3555]]}}, "values": {"volume_Å3_per_atom": 15.55, "density_g_per_cm3": 7.99, "formation_energy_eV_per_atom": -0.713, "cohesive_energy_eV_per_atom": 5.24, "band_gap_eV": 0.32, "least_direct_gap_eV": 0.32, "magnetic_order": "none"}, "notes_on_the_results": {"notes": ["Relaxed CeOs₄P₁₂: space group Im-3, 17 atoms in the primitive cell, 15.55 Å³ per atom, 7.99 g/cm³", "Neighbours: Ce has 12 P at 3.10 Å and 8 Os at 3.50 Å. Os has 6 P at 2.36 Å and 2 Ce at 3.50 Å [OsP₆ octahedron, angles 83 to 97°]. P has 2 P at 2.31 and 2.34 Å, 2 Os at 2.36 Å and 1 Ce at 3.10 Å.", "Formation energy: −0.713 eV per atom, from fcc Ce (space group Fm-3m), hcp Os (space group P6_3/mmc) and black P (space group Cmce; measured enthalpies usually start from red P or else from white P, which lies higher).", "Magnetism: no moments survive from a start with parallel spins.", "Band gap (r²SCAN): 0.32 eV, direct, at Γ."]}, "run_times": {"this_calculation": ["VASP, r²SCAN single point, 3 runs (17 atoms): from 5.5 min (3×3×3 k-mesh, spin-polarised, light settings) to 51 min (128 k-points) on 4 vCPUs (AMD EPYC), summing to 73 min.", "The learned potential PET-OMat, finite-difference Hessian to precondition DFT's relaxation (17 atoms): 10 s on 4 vCPUs (AMD EPYC).", "VASP, r²SCAN relaxation (17 atoms, 32 k-points, 3 steps): 19 min on 4 vCPUs (AMD EPYC).", "VASP, r²SCAN single point with band energies (17 atoms, 5×5×5 k-mesh, bands at 37 k-points): 4.8 min on 16 vCPUs (Intel Xeon).", "Together these used 7.4 vCPU-hours."]}}